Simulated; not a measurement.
{"material": "monolayer GaSe on Au(100)", "family": "contacts to monolayer semiconductors", "design": {"channel": "GaSe", "contact": "Au", "face": "(100)"}, "system": "monolayer GaSe on Au(100)", "channel": "GaSe", "contact": "Au", "contact_structure": "fcc", "contact_face": "(100)", "method": "One unstrained sheet on a slab of the contact, relaxed in r²SCAN+rVV10 by our DFT code, with 0.1 eV of Gaussian smearing, from a structure that the learned potential PET-MAD had chosen and relaxed. The free sheet's HSE06 band edges, with spin–orbit shifts from r²SCAN in VASP, are placed by the electrostatic potential at the sheet's innermost atoms. The values are the cells' weighted mean.", "check_against_measurements": {"summary": "Against published spectra of 18 monolayers on clean conductors (such as those of Bruix et al.), hole barriers were 0.20 eV off (root mean square, and 0.64 at worst), and the change from one channel to another 0.13 eV off, while three monolayer transistors' electron barriers (Xing et al. and Liu et al.) were 0.16 to 0.63 eV under the calculated ones. The change from one contact to another is much less sure: in those spectra it was 0.23 eV off, no better than predicting no change (0.20), and in devices, mostly of thicker flakes that were calculated as one sheet, it was 0.34 eV off against 0.42, a gain that rests on one laboratory's series, with only 5 of 14 large calculated changes measured at half their size or more. One more measured contact gave no result, as its relaxation didn't settle. A later comparison, with one spectrum each of MoSSe, WSSe, PtTe₂, phosphorene, arsenene and PbI₂ (such as that of Sakano et al.), was worse: their hole barriers were 0.38 eV off (0.73 for phosphorene), and a change of channel 0.41 eV, against 0.73 for predicting none. Beyond those, only the dichalcogenides of Mo and W, PtSe₂, InSe and GaSe were compared. The other properties, the metallic compounds and most of the other contacts weren't.", "properties": {"electron barrier": {"bar": "missed, with an error of 0.23 eV in a change of contact in spectra, against 0.20 for predicting no change, though it met the bar in devices and, over all the spectra, for a change of channel", "least_change_taken_as_resolved": "0.45 eV"}, "hole barrier": {"bar": "missed, with an error of 0.23 eV in a change of contact in spectra, against 0.20 for predicting no change, though it met the bar in devices and, over all the spectra, for a change of channel", "least_change_taken_as_resolved": "0.45 eV"}}, "failed": {"a barrier's change between two contacts, against spectra": "an error in a change of 0.23 eV, against a bar of 0.40 and 0.20 for predicting no change, though it beat that against devices"}}, "limits": "This is an ideal, clean and static contact to an undoped sheet, unlike a metal that is evaporated straight onto one. The free sheet's edges are moved rigidly, which leaves out the contact's screening of the gap and the mixing of their states. Barriers read from transistors can be far lower. Only pure Fe, Co and Ni have spin, and no charge density wave is looked for, though a contact's free top layer can relax into one. The sheet can shift one thin slab's work function by up to about 0.3 eV.", "definitions": "The electron barrier is the sheet's conduction edge less the Fermi level, and the hole barrier the Fermi level less its valence edge. The spacing is between the two facing planes of atoms. The work of separation parts the two without letting either relax.", "free_sheet": {"structure": "GaSe type", "lattice_A": [3.75, 3.75], "ionisation_energy_eV": 6.312, "electron_affinity_eV": 3.324}, "values": {"electron_barrier_eV": 0.979, "hole_barrier_eV": 2.009, "work_function_of_slab_underside_eV": 5.148, "vacuum_level_change_on_adding_sheet_eV": -0.846, "rigid_work_of_separation_J_per_m2": 0.533, "spacing_between_outer_planes_A": 2.856}, "cells": [{"contact_thickness": "5 planes", "contact_strains": [0.0144, -0.0178], "area_A2": 133.98, "weight": 0.5, "values": {"electron_barrier_eV": 0.96, "hole_barrier_eV": 2.028, "work_function_of_slab_underside_eV": 5.121, "vacuum_level_change_on_adding_sheet_eV": -0.842, "rigid_work_of_separation_J_per_m2": 0.525, "spacing_between_outer_planes_A": 2.869}, "largest_force_eV_per_A": 0.011, "structure_from_learned_potential": {"cell_A": [[-0.0, 6.496, 0.0], [-20.626, -3.248, 0.0], [0.0, 0.0, 29.933]], "symbols": ["Ga", "Ga", "Se", "Se", "Ga", "Ga", "Se", "Se", "Ga", "Ga", "Se", "Se", "Ga", "Ga", "Se", "Se", "Ga", "Ga", "Se", "Se", "Ga", "Ga", "Se", "Se", "Ga", "Ga", "Se", "Se", "Ga", "Ga", "Se", "Se", "Ga", "Ga", "Se", "Se", "Ga", "Ga", "Se", "Se", "Ga", "Ga", "Se", "Se", "Au", "Au", "Au", "Au", "Au", "Au", "Au", "Au", "Au", "Au", "Au", "Au", "Au", "Au", "Au", "Au", "Au", "Au", "Au", "Au", "Au", "Au", "Au", "Au", "Au", "Au", "Au", "Au", "Au", "Au", "Au", "Au", "Au", "Au", "Au", "Au", "Au", "Au", "Au", "Au", "Au", "Au", "Au", "Au", "Au", "Au", "Au", "Au", "Au", "Au", "Au", "Au", "Au", "Au", "Au", "Au", "Au", "Au", "Au", "Au", "Au", "Au", "Au", "Au", "Au", "Au", "Au", "Au", "Au", "Au", "Au", "Au", "Au", "Au", "Au", "Au", "Au", "Au", "Au", "Au"], "positions_A": [[-33.79, 1.581, 21.758], [-33.795, 1.57, 19.311], [-33.785, 3.746, 22.929], [-33.784, 3.735, 18.133], [-30.043, 1.572, 21.747], [-30.046, 1.57, 19.293], [-30.048, 3.738, 22.917], [-30.05, 3.733, 18.114], [-31.919, 4.831, 21.75], [-31.912, 4.818, 19.296], [-31.914, 6.991, 22.925], [-31.929, 7.0, 18.118], [-26.3, 1.577, 21.758], [-26.303, 1.556, 19.309], [-26.293, 3.74, 22.933], [-26.326, 3.72, 18.127], [-28.168, 4.822, 21.763], [-28.186, 4.806, 19.319], [-28.173, 6.99, 22.93], [-28.182, 6.95, 18.12], [-22.535, 1.57, 21.756], [-22.534, 1.578, 19.308], [-22.54, 3.747, 22.91], [-22.529, 3.741, 18.141], [-24.426, 4.822, 21.746], [-24.42, 4.822, 19.29], [-24.419, 6.988, 22.919], [-24.429, 6.996, 18.128], [-18.786, 1.588, 21.752], [-18.774, 1.592, 19.298], [-18.778, 3.749, 22.928], [-18.766, 3.771, 18.113], [-20.652, 4.831, 21.754], [-20.649, 4.836, 19.308], [-20.656, 6.996, 22.929], [-20.645, 6.993, 18.122], [-15.03, 1.581, 21.756], [-15.037, 1.591, 19.309], [-15.035, 3.746, 22.929], [-15.008, 3.738, 18.106], [-16.905, 4.826, 21.749], [-16.891, 4.841, 19.291], [-16.909, 6.993, 22.916], [-16.889, 7.022, 18.117], [-2.564, 5.274, 15.334], [-1.299, 2.638, 15.353], [-0.014, -0.005, 15.335], [-5.128, 4.055, 15.336], [-3.839, 1.417, 15.313], [-7.711, 2.85, 15.373], [-6.419, 0.204, 15.391], [-11.597, 4.261, 15.382], [-10.293, 1.625, 15.318], [-8.996, -1.007, 15.312], [-14.198, 3.044, 15.35], [-12.894, 0.406, 15.395], [-16.786, 1.823, 15.35], [-15.494, -0.812, 15.317], [-19.35, 0.599, 15.349], [-18.065, -2.036, 15.372], [-1.934, 0.71, 13.285], [-0.645, 4.567, 13.285], [-19.982, -1.319, 13.285], [-4.512, -0.507, 13.285], [-3.223, 3.349, 13.285], [-7.09, 4.77, 13.285], [-5.801, 2.131, 13.285], [-10.958, -0.304, 13.285], [-9.669, 3.552, 13.285], [-8.379, 0.913, 13.285], [-13.536, -1.522, 13.285], [-12.247, 2.334, 13.285], [-16.114, 3.755, 13.285], [-14.825, 1.116, 13.285], [-18.693, 2.537, 13.285], [-17.404, -0.102, 13.285], [-1.289, 2.639, 11.184], [-20.626, -3.248, 11.184], [-19.337, 0.609, 11.184], [-3.867, 1.421, 11.184], [-2.578, 5.278, 11.184], [-6.446, 0.203, 11.184], [-5.157, 4.06, 11.184], [-10.313, 1.624, 11.184], [-9.024, -1.015, 11.184], [-7.735, 2.842, 11.184], [-12.892, 0.406, 11.184], [-11.602, 4.263, 11.184], [-15.47, -0.812, 11.184], [-14.181, 3.045, 11.184], [-18.048, -2.03, 11.184], [-16.759, 1.827, 11.184], [-0.645, 4.567, 9.074], [-19.982, -1.319, 9.074], [-18.693, 2.537, 9.074], [-3.223, 3.349, 9.074], [-1.934, 0.71, 9.074], [-5.801, 2.131, 9.074], [-4.512, -0.507, 9.074], [-9.669, 3.552, 9.074], [-8.379, 0.913, 9.074], [-7.09, 4.77, 9.074], [-12.247, 2.334, 9.074], [-10.958, -0.304, 9.074], [-14.825, 1.116, 9.074], [-13.536, -1.522, 9.074], [-17.404, -0.102, 9.074], [-16.114, 3.755, 9.074], [0.0, 0.0, 7.0], [-19.337, 0.609, 7.0], [-18.048, -2.03, 7.0], [-2.578, 5.278, 7.0], [-1.289, 2.639, 7.0], [-5.157, 4.06, 7.0], [-3.867, 1.421, 7.0], [-9.024, -1.015, 7.0], [-7.735, 2.842, 7.0], [-6.446, 0.203, 7.0], [-11.602, 4.263, 7.0], [-10.313, 1.624, 7.0], [-14.181, 3.045, 7.0], [-12.892, 0.406, 7.0], [-16.759, 1.827, 7.0], [-15.47, -0.812, 7.0]]}, "structure_after_dft": {"cell_A": [[-0.0, 6.496, 0.0], [-20.626, -3.248, 0.0], [0.0, 0.0, 29.933]], "symbols": ["Ga", "Ga", "Se", "Se", "Ga", "Ga", "Se", "Se", "Ga", "Ga", "Se", "Se", "Ga", "Ga", "Se", "Se", "Ga", "Ga", "Se", "Se", "Ga", "Ga", "Se", "Se", "Ga", "Ga", "Se", "Se", "Ga", "Ga", "Se", "Se", "Ga", "Ga", "Se", "Se", "Ga", "Ga", "Se", "Se", "Ga", "Ga", "Se", "Se", "Au", "Au", "Au", "Au", "Au", "Au", "Au", "Au", "Au", "Au", "Au", "Au", "Au", "Au", "Au", "Au", "Au", "Au", "Au", "Au", "Au", "Au", "Au", "Au", "Au", "Au", "Au", "Au", "Au", "Au", "Au", "Au", "Au", "Au", "Au", "Au", "Au", "Au", "Au", "Au", "Au", "Au", "Au", "Au", "Au", "Au", "Au", "Au", "Au", "Au", "Au", "Au", "Au", "Au", "Au", "Au", "Au", "Au", "Au", "Au", "Au", "Au", "Au", "Au", "Au", "Au", "Au", "Au", "Au", "Au", "Au", "Au", "Au", "Au", "Au", "Au", "Au", "Au", "Au", "Au"], "positions_A": [[-33.787, 1.579, 21.751], [-33.793, 1.573, 19.32], [-33.787, 3.743, 22.911], [-33.788, 3.736, 18.14], [-30.041, 1.569, 21.75], [-30.046, 1.568, 19.316], [-30.045, 3.735, 22.91], [-30.046, 3.733, 18.145], [-31.915, 4.824, 21.748], [-31.916, 4.818, 19.313], [-31.916, 6.986, 22.911], [-31.925, 6.993, 18.141], [-26.296, 1.57, 21.75], [-26.298, 1.561, 19.318], [-26.289, 3.735, 22.91], [-26.313, 3.725, 18.147], [-28.167, 4.816, 21.757], [-28.176, 4.81, 19.328], [-28.168, 6.982, 22.914], [-28.177, 6.962, 18.147], [-22.538, 1.574, 21.743], [-22.539, 1.581, 19.313], [-22.538, 3.743, 22.898], [-22.534, 3.743, 18.144], [-24.419, 4.819, 21.74], [-24.418, 4.819, 19.306], [-24.415, 6.985, 22.901], [-24.425, 6.991, 18.145], [-18.785, 1.586, 21.744], [-18.781, 1.588, 19.313], [-18.782, 3.75, 22.904], [-18.778, 3.759, 18.142], [-20.659, 4.829, 21.744], [-20.66, 4.833, 19.316], [-20.659, 6.994, 22.904], [-20.655, 6.994, 18.144], [-15.031, 1.58, 21.747], [-15.037, 1.583, 19.317], [-15.035, 3.745, 22.908], [-15.024, 3.739, 18.137], [-16.906, 4.831, 21.743], [-16.904, 4.836, 19.31], [-16.909, 6.996, 22.903], [-16.903, 7.008, 18.14], [-2.577, 5.278, 15.266], [-1.296, 2.636, 15.268], [-0.006, -0.005, 15.261], [-5.148, 4.053, 15.267], [-3.86, 1.418, 15.254], [-7.73, 2.84, 15.289], [-6.442, 0.196, 15.293], [-11.6, 4.264, 15.294], [-10.306, 1.625, 15.26], [-9.017, -1.016, 15.258], [-14.187, 3.046, 15.276], [-12.893, 0.408, 15.299], [-16.769, 1.833, 15.275], [-15.477, -0.808, 15.256], [-19.342, 0.608, 15.272], [-18.052, -2.025, 15.286], [-1.934, 0.71, 13.235], [-0.645, 4.567, 13.235], [-19.982, -1.319, 13.235], [-4.512, -0.507, 13.235], [-3.223, 3.349, 13.235], [-7.09, 4.77, 13.235], [-5.801, 2.131, 13.235], [-10.958, -0.304, 13.235], [-9.669, 3.552, 13.235], [-8.379, 0.913, 13.235], [-13.536, -1.522, 13.235], [-12.247, 2.334, 13.235], [-16.114, 3.755, 13.235], [-14.825, 1.116, 13.235], [-18.693, 2.537, 13.235], [-17.404, -0.102, 13.235], [-1.289, 2.639, 11.171], [-20.626, -3.248, 11.171], [-19.337, 0.609, 11.171], [-3.867, 1.421, 11.171], [-2.578, 5.278, 11.171], [-6.446, 0.203, 11.171], [-5.157, 4.06, 11.171], [-10.313, 1.624, 11.171], [-9.024, -1.015, 11.171], [-7.735, 2.842, 11.171], [-12.892, 0.406, 11.171], [-11.602, 4.263, 11.171], [-15.47, -0.812, 11.171], [-14.181, 3.045, 11.171], [-18.048, -2.03, 11.171], [-16.759, 1.827, 11.171], [-0.645, 4.567, 9.108], [-19.982, -1.319, 9.108], [-18.693, 2.537, 9.108], [-3.223, 3.349, 9.108], [-1.934, 0.71, 9.108], [-5.801, 2.131, 9.108], [-4.512, -0.507, 9.108], [-9.669, 3.552, 9.108], [-8.379, 0.913, 9.108], [-7.09, 4.77, 9.108], [-12.247, 2.334, 9.108], [-10.958, -0.304, 9.108], [-14.825, 1.116, 9.108], [-13.536, -1.522, 9.108], [-17.404, -0.102, 9.108], [-16.114, 3.755, 9.108], [0.0, 0.0, 7.075], [-19.337, 0.609, 7.075], [-18.048, -2.03, 7.075], [-2.578, 5.278, 7.075], [-1.289, 2.639, 7.075], [-5.157, 4.06, 7.075], [-3.867, 1.421, 7.075], [-9.024, -1.015, 7.075], [-7.735, 2.842, 7.075], [-6.446, 0.203, 7.075], [-11.602, 4.263, 7.075], [-10.313, 1.624, 7.075], [-14.181, 3.045, 7.075], [-12.892, 0.406, 7.075], [-16.759, 1.827, 7.075], [-15.47, -0.812, 7.075]]}}, {"contact_thickness": "6 planes", "contact_strains": [0.0144, -0.0178], "area_A2": 133.98, "weight": 0.5, "values": {"electron_barrier_eV": 0.998, "hole_barrier_eV": 1.99, "work_function_of_slab_underside_eV": 5.174, "vacuum_level_change_on_adding_sheet_eV": -0.85, "rigid_work_of_separation_J_per_m2": 0.54, "spacing_between_outer_planes_A": 2.842}, "largest_force_eV_per_A": 0.007, "structure_from_learned_potential": {"cell_A": [[-0.0, 6.496, 0.0], [-20.626, -3.248, 0.0], [0.0, 0.0, 32.049]], "symbols": ["Ga", "Ga", "Se", "Se", "Ga", "Ga", "Se", "Se", "Ga", "Ga", "Se", "Se", "Ga", "Ga", "Se", "Se", "Ga", "Ga", "Se", "Se", "Ga", "Ga", "Se", "Se", "Ga", "Ga", "Se", "Se", "Ga", "Ga", "Se", "Se", "Ga", "Ga", "Se", "Se", "Ga", "Ga", "Se", "Se", "Ga", "Ga", "Se", "Se", "Au", "Au", "Au", "Au", "Au", "Au", "Au", "Au", "Au", "Au", "Au", "Au", "Au", "Au", "Au", "Au", "Au", "Au", "Au", "Au", "Au", "Au", "Au", "Au", "Au", "Au", "Au", "Au", "Au", "Au", "Au", "Au", "Au", "Au", "Au", "Au", "Au", "Au", "Au", "Au", "Au", "Au", "Au", "Au", "Au", "Au", "Au", "Au", "Au", "Au", "Au", "Au", "Au", "Au", "Au", "Au", "Au", "Au", "Au", "Au", "Au", "Au", "Au", "Au", "Au", "Au", "Au", "Au", "Au", "Au", "Au", "Au", "Au", "Au", "Au", "Au", "Au", "Au", "Au", "Au", "Au", "Au", "Au", "Au", "Au", "Au", "Au", "Au", "Au", "Au", "Au", "Au", "Au", "Au", "Au", "Au"], "positions_A": [[-27.479, 0.584, 23.86], [-27.465, 0.589, 21.405], [-27.471, 2.745, 25.035], [-27.462, 2.775, 20.225], [-23.73, 0.577, 23.873], [-23.741, 0.577, 21.428], [-23.733, 2.74, 25.048], [-23.717, 2.718, 20.218], [-25.597, 3.822, 23.86], [-25.589, 3.835, 21.403], [-25.606, 5.988, 25.031], [-25.586, 6.01, 20.223], [-19.99, 0.575, 23.862], [-19.985, 0.562, 21.409], [-19.988, 2.734, 25.042], [-20.011, 2.736, 20.224], [-21.863, 3.818, 23.873], [-21.869, 3.797, 21.425], [-21.857, 5.985, 25.039], [-21.871, 5.967, 20.257], [-16.234, 0.568, 23.882], [-16.246, 0.55, 21.438], [-16.239, 2.737, 25.045], [-16.252, 2.696, 20.24], [-18.115, 3.81, 23.864], [-18.123, 3.801, 21.412], [-18.118, 5.979, 25.032], [-18.12, 5.964, 20.242], [-12.487, 0.567, 23.865], [-12.48, 0.57, 21.413], [-12.48, 2.739, 25.026], [-12.478, 2.749, 20.253], [-14.367, 3.821, 23.869], [-14.365, 3.806, 21.418], [-14.357, 5.982, 25.049], [-14.382, 5.974, 20.24], [-8.718, 0.586, 23.865], [-8.716, 0.595, 21.418], [-8.717, 2.746, 25.046], [-8.702, 2.752, 20.22], [-10.592, 3.818, 23.867], [-10.591, 3.83, 21.421], [-10.598, 5.992, 25.026], [-10.582, 5.993, 20.248], [-2.575, 5.281, 17.471], [-1.279, 2.639, 17.509], [0.028, 0.001, 17.476], [-5.176, 4.056, 17.446], [-3.877, 1.423, 17.424], [-7.752, 2.832, 17.478], [-6.462, 0.198, 17.49], [-11.606, 4.262, 17.453], [-10.336, 1.624, 17.449], [-9.045, -1.022, 17.443], [-14.163, 3.043, 17.431], [-12.875, 0.402, 17.438], [-16.737, 1.83, 17.485], [-15.448, -0.808, 17.48], [-19.306, 0.609, 17.417], [-18.007, -2.023, 17.432], [-1.934, 0.71, 15.395], [-0.645, 4.567, 15.395], [-19.982, -1.319, 15.395], [-4.512, -0.507, 15.395], [-3.223, 3.349, 15.395], [-7.09, 4.77, 15.395], [-5.801, 2.131, 15.395], [-10.958, -0.304, 15.395], [-9.669, 3.552, 15.395], [-8.379, 0.913, 15.395], [-13.536, -1.522, 15.395], [-12.247, 2.334, 15.395], [-16.114, 3.755, 15.395], [-14.825, 1.116, 15.395], [-18.693, 2.537, 15.395], [-17.404, -0.102, 15.395], [-1.289, 2.639, 13.291], [-20.626, -3.248, 13.291], [-19.337, 0.609, 13.291], [-3.867, 1.421, 13.291], [-2.578, 5.278, 13.291], [-6.446, 0.203, 13.291], [-5.157, 4.06, 13.291], [-10.313, 1.624, 13.291], [-9.024, -1.015, 13.291], [-7.735, 2.842, 13.291], [-12.892, 0.406, 13.291], [-11.602, 4.263, 13.291], [-15.47, -0.812, 13.291], [-14.181, 3.045, 13.291], [-18.048, -2.03, 13.291], [-16.759, 1.827, 13.291], [-0.645, 4.567, 11.183], [-19.982, -1.319, 11.183], [-18.693, 2.537, 11.183], [-3.223, 3.349, 11.183], [-1.934, 0.71, 11.183], [-5.801, 2.131, 11.183], [-4.512, -0.507, 11.183], [-9.669, 3.552, 11.183], [-8.379, 0.913, 11.183], [-7.09, 4.77, 11.183], [-12.247, 2.334, 11.183], [-10.958, -0.304, 11.183], [-14.825, 1.116, 11.183], [-13.536, -1.522, 11.183], [-17.404, -0.102, 11.183], [-16.114, 3.755, 11.183], [0.0, 0.0, 9.074], [-19.337, 0.609, 9.074], [-18.048, -2.03, 9.074], [-2.578, 5.278, 9.074], [-1.289, 2.639, 9.074], [-5.157, 4.06, 9.074], [-3.867, 1.421, 9.074], [-9.024, -1.015, 9.074], [-7.735, 2.842, 9.074], [-6.446, 0.203, 9.074], [-11.602, 4.263, 9.074], [-10.313, 1.624, 9.074], [-14.181, 3.045, 9.074], [-12.892, 0.406, 9.074], [-16.759, 1.827, 9.074], [-15.47, -0.812, 9.074], [-19.982, -1.319, 7.0], [-18.693, 2.537, 7.0], [-17.404, -0.102, 7.0], [-1.934, 0.71, 7.0], [-0.645, 4.567, 7.0], [-4.512, -0.507, 7.0], [-3.223, 3.349, 7.0], [-8.379, 0.913, 7.0], [-7.09, 4.77, 7.0], [-5.801, 2.131, 7.0], [-10.958, -0.304, 7.0], [-9.669, 3.552, 7.0], [-13.536, -1.522, 7.0], [-12.247, 2.334, 7.0], [-16.114, 3.755, 7.0], [-14.825, 1.116, 7.0]]}, "structure_after_dft": {"cell_A": [[-0.0, 6.496, 0.0], [-20.626, -3.248, 0.0], [0.0, 0.0, 32.049]], "symbols": ["Ga", "Ga", "Se", "Se", "Ga", "Ga", "Se", "Se", "Ga", "Ga", "Se", "Se", "Ga", "Ga", "Se", "Se", "Ga", "Ga", "Se", "Se", "Ga", "Ga", "Se", "Se", "Ga", "Ga", "Se", "Se", "Ga", "Ga", "Se", "Se", "Ga", "Ga", "Se", "Se", "Ga", "Ga", "Se", "Se", "Ga", "Ga", "Se", "Se", "Au", "Au", "Au", "Au", "Au", "Au", "Au", "Au", "Au", "Au", "Au", "Au", "Au", "Au", "Au", "Au", "Au", "Au", "Au", "Au", "Au", "Au", "Au", "Au", "Au", "Au", "Au", "Au", "Au", "Au", "Au", "Au", "Au", "Au", "Au", "Au", "Au", "Au", "Au", "Au", "Au", "Au", "Au", "Au", "Au", "Au", "Au", "Au", "Au", "Au", "Au", "Au", "Au", "Au", "Au", "Au", "Au", "Au", "Au", "Au", "Au", "Au", "Au", "Au", "Au", "Au", "Au", "Au", "Au", "Au", "Au", "Au", "Au", "Au", "Au", "Au", "Au", "Au", "Au", "Au", "Au", "Au", "Au", "Au", "Au", "Au", "Au", "Au", "Au", "Au", "Au", "Au", "Au", "Au", "Au", "Au"], "positions_A": [[-27.479, 0.58, 23.823], [-27.474, 0.582, 21.388], [-27.479, 2.744, 24.984], [-27.471, 2.759, 20.212], [-23.729, 0.571, 23.832], [-23.738, 0.571, 21.401], [-23.733, 2.736, 24.992], [-23.724, 2.724, 20.214], [-25.602, 3.823, 23.824], [-25.6, 3.828, 21.388], [-25.607, 5.987, 24.986], [-25.598, 5.998, 20.213], [-19.986, 0.565, 23.825], [-19.986, 0.56, 21.388], [-19.986, 2.728, 24.99], [-20.0, 2.735, 20.217], [-21.859, 3.816, 23.832], [-21.864, 3.806, 21.401], [-21.858, 5.98, 24.992], [-21.868, 5.972, 20.222], [-16.235, 0.563, 23.83], [-16.242, 0.558, 21.401], [-16.234, 2.73, 24.987], [-16.248, 2.712, 20.22], [-18.111, 3.809, 23.828], [-18.117, 3.809, 21.394], [-18.113, 5.976, 24.986], [-18.116, 5.97, 20.219], [-12.483, 0.569, 23.815], [-12.48, 0.574, 21.379], [-12.48, 2.736, 24.974], [-12.481, 2.747, 20.213], [-14.362, 3.815, 23.82], [-14.36, 3.809, 21.387], [-14.355, 5.98, 24.982], [-14.374, 5.978, 20.217], [-8.725, 0.58, 23.82], [-8.726, 0.584, 21.389], [-8.727, 2.743, 24.983], [-8.715, 2.747, 20.21], [-10.601, 3.821, 23.818], [-10.602, 3.83, 21.386], [-10.603, 5.989, 24.974], [-10.592, 5.991, 20.212], [-2.578, 5.278, 17.387], [-1.288, 2.639, 17.404], [0.006, 0.001, 17.389], [-5.161, 4.067, 17.368], [-3.87, 1.423, 17.354], [-7.739, 2.844, 17.387], [-6.451, 0.21, 17.395], [-11.608, 4.266, 17.368], [-10.322, 1.622, 17.36], [-9.032, -1.02, 17.364], [-14.177, 3.04, 17.36], [-12.887, 0.408, 17.359], [-16.758, 1.823, 17.387], [-15.468, -0.821, 17.382], [-19.329, 0.61, 17.353], [-18.041, -2.03, 17.36], [-1.934, 0.71, 15.335], [-0.645, 4.567, 15.335], [-19.982, -1.319, 15.335], [-4.512, -0.507, 15.335], [-3.223, 3.349, 15.335], [-7.09, 4.77, 15.335], [-5.801, 2.131, 15.335], [-10.958, -0.304, 15.335], [-9.669, 3.552, 15.335], [-8.379, 0.913, 15.335], [-13.536, -1.522, 15.335], [-12.247, 2.334, 15.335], [-16.114, 3.755, 15.335], [-14.825, 1.116, 15.335], [-18.693, 2.537, 15.335], [-17.404, -0.102, 15.335], [-1.289, 2.639, 13.275], [-20.626, -3.248, 13.275], [-19.337, 0.609, 13.275], [-3.867, 1.421, 13.275], [-2.578, 5.278, 13.275], [-6.446, 0.203, 13.275], [-5.157, 4.06, 13.275], [-10.313, 1.624, 13.275], [-9.024, -1.015, 13.275], [-7.735, 2.842, 13.275], [-12.892, 0.406, 13.275], [-11.602, 4.263, 13.275], [-15.47, -0.812, 13.275], [-14.181, 3.045, 13.275], [-18.048, -2.03, 13.275], [-16.759, 1.827, 13.275], [-0.645, 4.567, 11.213], [-19.982, -1.319, 11.213], [-18.693, 2.537, 11.213], [-3.223, 3.349, 11.213], [-1.934, 0.71, 11.213], [-5.801, 2.131, 11.213], [-4.512, -0.507, 11.213], [-9.669, 3.552, 11.213], [-8.379, 0.913, 11.213], [-7.09, 4.77, 11.213], [-12.247, 2.334, 11.213], [-10.958, -0.304, 11.213], [-14.825, 1.116, 11.213], [-13.536, -1.522, 11.213], [-17.404, -0.102, 11.213], [-16.114, 3.755, 11.213], [0.0, 0.0, 9.154], [-19.337, 0.609, 9.154], [-18.048, -2.03, 9.154], [-2.578, 5.278, 9.154], [-1.289, 2.639, 9.154], [-5.157, 4.06, 9.154], [-3.867, 1.421, 9.154], [-9.024, -1.015, 9.154], [-7.735, 2.842, 9.154], [-6.446, 0.203, 9.154], [-11.602, 4.263, 9.154], [-10.313, 1.624, 9.154], [-14.181, 3.045, 9.154], [-12.892, 0.406, 9.154], [-16.759, 1.827, 9.154], [-15.47, -0.812, 9.154], [-19.982, -1.319, 7.121], [-18.693, 2.537, 7.121], [-17.404, -0.102, 7.121], [-1.934, 0.71, 7.121], [-0.645, 4.567, 7.121], [-4.512, -0.507, 7.121], [-3.223, 3.349, 7.121], [-8.379, 0.913, 7.121], [-7.09, 4.77, 7.121], [-5.801, 2.131, 7.121], [-10.958, -0.304, 7.121], [-9.669, 3.552, 7.121], [-13.536, -1.522, 7.121], [-12.247, 2.334, 7.121], [-16.114, 3.755, 7.121], [-14.825, 1.116, 7.121]]}}], "run_times": ["starting structure from the learned potential PET-MAD, 2 runs (124 to 140 atoms): 55 to 59 s each on 16 vCPUs (AMD EPYC).", "r²SCAN+rVV10 relaxation in our DFT code, 2 runs (124 to 140 atoms): 804 to 954 s each on 60 vCPUs (AMD EPYC).", "r²SCAN+rVV10 single point in our DFT code, 2 runs (124 to 140 atoms): 392 to 548 s each on 60 vCPUs (AMD EPYC).", "r²SCAN+rVV10 single points on the whole and its two parts in our DFT code, 2 runs (124 to 140 atoms): 481 to 803 s each on 60 vCPUs (AMD EPYC, Intel Xeon)."]}